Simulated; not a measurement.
{"formula": "Nb6NiIr", "space_group": "Pm-3", "property": "Bader charges", "method": {"name": "r²SCAN, with Bader's analysis of the density", "program": "our DFT code", "known_error": "In our tests on over 100 crystals, our DFT code's and VASP's mean charges of an element differed by 0.01 e in the median, and by about 0.3 e at most, in perchlorates, where our DFT code's match a calculation with all the electrons."}, "notes": ["A Bader charge is not an oxidation state: in a salt it's usually smaller, and in an alloy it also counts how the atoms share the space.", "Our own script averages the atoms' charges, and gives any maximum of the density on a bond between two like atoms of a non-metal or metalloid to those atoms.", "Electrons between the atoms, as in an electride, count as an atom's unless the density has a maximum there.", "The values leave out spin–orbit coupling."], "structure": {"cell": {"a": 5.111}, "sites": [["Nb", "6f", 0.2498, 0, 0.5], ["Ni", "1a", 0, 0, 0], ["Ir", "1b", 0.5, 0.5, 0.5]], "relaxed_in": "r²SCAN", "starting_structure": "a calculated one, made by putting other elements into a structure from the Materials Project or the Crystallography Open Database and relaxing it with the learned potential PET-OMat"}, "values": {"mean_charges_e": {"Nb": 0.57, "Ni": -1.18, "Ir": -2.26}, "mean_basin_volumes_Å3": {"Nb": 15.6, "Ni": 16.7, "Ir": 23.3}}, "ground_state": {"method": "r²SCAN", "program": "our DFT code", "energy_above_hull_meV_per_atom": 30, "magnetic_order": "none"}, "run_times": {"this_property": ["Our DFT code, r²SCAN single point with Bader charges (8 atoms, 686 k-points): 20 s on 4 vCPUs (AMD EPYC)."]}}